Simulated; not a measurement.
{"formula": "Y6BiSb3Te2", "space_group": "C2/m", "property": "electric field gradients and quadrupole couplings", "method": {"name": "r²SCAN+rVV10", "program": "dft", "known_error": "In our tests on 74 crystals, 83 quadrupole couplings of various elements lay typically 10% from the measured ones, and within 25% four times in five, though small ones can be far off."}, "notes": ["The gradients are for atoms at rest. Vzz is the tensor's principal value of largest size. A coupling is the size of eQVzz/h, for the isotope's tabulated quadrupole moment Q (Stone, IAEA, INDC(NDS)-0833, 2021, and for Bi arXiv:2503.19488). A site's number counts its element's sites in the structure's order. The gradients are calculated with harder PAW data than usual, which can change the gradients at elements other than Bi by about a tenth.", "Spin–orbit coupling is left out, which can move the gradients at and beside Bi, Sb and Te. In our tests it moved some heavy elements' by next to nothing, and Bi's in Bi₂Se₃ by over half."], "caution": "Some of these results are doubtful; see the notes after them.", "structure": {"cell": {"a": 19.089, "b": 4.376, "c": 8.754, "beta": 103.4}, "sites": [["Y", "4i", 0.1638, 0, 0.5893], ["Y", "4i", 0.1677, 0, 0.0761], ["Y", "4i", 0.4976, 0, 0.2525], ["Bi", "2a", 0, 0, 0], ["Sb", "2c", 0, 0, 0.5], ["Sb", "4i", 0.3324, 0, 0.1673], ["Te", "4i", 0.3326, 0, 0.6655]], "relaxed_in": "r²SCAN+rVV10", "starting_structure": "a calculated one from the Alexandria database"}, "values": {"sites": {"Y1": {"Vzz_1e21_V_per_m2": 0.29, "asymmetry": 0.22}, "Y2": {"Vzz_1e21_V_per_m2": -2.32, "asymmetry": 0.15}, "Y3": {"Vzz_1e21_V_per_m2": 2.48, "asymmetry": 0.0}, "Bi": {"Vzz_1e21_V_per_m2": 3.32, "asymmetry": 0.22, "Vzz_axis": "at 30° to its shortest bond (to Y)", "isotope": "209Bi", "quadrupole_coupling_size_MHz": 33.9, "highest_NQR_line_MHz": 5.62}, "Sb1": {"Vzz_1e21_V_per_m2": -1.54, "asymmetry": 0.2, "isotope": "121Sb", "quadrupole_coupling_size_MHz": 20.2, "highest_NQR_line_MHz": 6.0}, "Sb2": {"Vzz_1e21_V_per_m2": -0.91, "asymmetry": 0.93, "isotope": "121Sb", "quadrupole_coupling_size_MHz": 12.0, "highest_NQR_line_MHz": 3.21}, "Te": {"Vzz_1e21_V_per_m2": 1.04, "asymmetry": 0.32}}}, "ground_state": {"method": "r²SCAN+rVV10", "program": "dft", "energy_above_hull_meV_per_atom": 2, "magnetic_order": "none"}, "notes_on_the_results": {"notes": ["At Bi, a coarser mesh of k-points changes the gradient by 8%.", "By Löwdin's projections, Bi's p orbital along the axis of Vzz holds 1.33 electrons, and the two across it 1.33 each on average. These counts move charge from anions to cations, so they compare only between sites with like neighbours, and to about 0.03 electron. In our tests an imbalance of under 0.2 electron followed the gradient poorly.", "At Y1, Y2, Y3, Sb1, Sb2 and Te, a coarser mesh of k-points may change the gradient by up to a quarter, or by 0.04 × 10²¹ V/m² where it is small.", "Where the asymmetry is near 1, Vzz's sign and axis say little."]}, "run_times": {"this_property": ["r²SCAN+rVV10 single point with electric field gradients, 2 runs (12 atoms, 800 eV cutoff): 48 s (288 k-points) and 73 s (600 k-points) on 16 vCPUs (AMD EPYC).", "r²SCAN+rVV10 single point (12 atoms, 288 k-points): 17 s on 16 vCPUs (AMD EPYC).", "Together these used 37 vCPU-minutes."]}}